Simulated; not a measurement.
{"about": "The threshold displacement energy is the least kinetic energy that one atom of a crystal has to be given for a defect to be left behind. It decides which ions and electrons damage the crystal in plasma etching, ion implantation and electron microscopy, and it depends strongly on the direction of the kick.", "case": "Ga, bonded to 4 N, in GaN (wurtzite structure), kicked in one direction (about 3° off [1 0 −1 0], 59° from pointing at a bonded neighbour)", "series": ["Displacing Ga, bonded to 4 N, in GaN (wurtzite structure), as the kick's direction (indexed in hexagonal axes) changes", "Displacing an atom A, bonded to 4 X, in crystals AX of the wurtzite structure, with the kick's direction fixed (about 3° off [1 0 −1 0], 59° from pointing at a bonded neighbour), as the crystal changes"], "method": "Born–Oppenheimer molecular dynamics in r²SCAN, in VASP (plane waves to 400 eV, the PAW files Ga_d_GW, N_GW_new, the Γ point alone, no spin, and Gaussian smearing of 0.1 eV), in a cell of 192 atoms at the lattice constants of r²SCAN. One atom of the relaxed crystal is given the kick, and our own velocity Verlet integrator moves the atoms on VASP's forces. Friction on the half of the atoms that lie farthest from the kick stands in for the rest of the crystal. A trajectory ends once every atom is back on a site of its own element, though not necessarily its first one, or once the damage has stopped changing. What is left is then relaxed, and counts as damage if an atom is still out of place and the cell lies over 0.5 eV above the perfect one. The kick is raised in strides of 20%, or more while no atom gets far, and the first stride that leaves damage is halved. Where an atom first went over 1.8 bonds and came back, at under two thirds of the threshold, the kicks 9.5% on either side are tried too.", "limits": "The nuclei are classical and start at rest, with no thermal or zero-point motion, which would blur the threshold. The electrons stay in their lowest state without spin, so excited states and doping play no part. The cell as a whole is neutral, though a vacancy and an interstitial in it can take opposite charges. Damage counts as lasting if it's still there at the end, however small the barrier to its healing, so much of it may not survive at room temperature. A stronger kick doesn't always leave more damage, and a narrow window of damage can be missed between the kicks that were tried, or below them.", "tests_of_the_method": "The cell's size, the friction and the rules for ending a trajectory were tested without DFT, on 180 thresholds in eight classical models of Si, diamond, SiC, GaN, CdTe, quartz and MgO, against longer runs in cells of about 4,000 atoms with no friction, and with the damage relaxed in both. Of the thresholds for any damage, 60% were the same and 86% within 20%, but 8% differed by over a factor of 1.5, and those for a vacancy and an interstitial did about as well. In the same models a search in steps of 9.5% found a lower window of damage in a tenth of the cases, a median 30% lower. The PAW files' errors at short range are from two free atoms' energy in r²SCAN, in VASP at 400 eV, less that with all electrons, in PySCF. Of 24 relaxed vacancy–interstitial pairs that were drawn at random (in Al2O3, AlN, GaAs, Ge, MgO, Si3N4, SiC, SiGe, SiO2), and run for 0.5 ps at about 250 K, 24 lasted. ", "lab_check": "In tetrahedral semiconductors this method passed its check against measurements. It sets r²SCAN's least threshold for a vacancy and an interstitial, over 10 to 16 directions, against one study's least threshold for each atom, as measured by irradiation with electrons: Si in Si, 10.4 against 12.9 eV (−19%, Loferski and Rappaport, Phys. Rev. 111, 432 (1958)); Ge in Ge, 9.52 against 14.5 eV (−34%, Loferski and Rappaport, Phys. Rev. 111, 432 (1958)); C in diamond, 31.1 against 35 eV (−11%, Phys. Rev. B 14, 3690 (1976)); C in SiC (3C), 18 against 21 eV (−14%, Limoge, C. R. Physique 9, 370 (2008)); As in GaAs, 10.4 against 10 eV (+4%, Barry et al., IEEE Trans. Nucl. Sci. 37, 1726 (1990)); P in InP, 10.4 against 8 eV (+30%, Massarani and Bourgoin, Phys. Rev. B 34, 2470 (1986)); Ga in GaN, 23.7 against 19 eV (+25%, IEEE Trans. Nucl. Sci. (2002)). The median error is 19%, against a pass mark of 25%. Of the 13 pairs whose measured values differ by a factor of 1.5 or more, 11 are in the right order, against a mark of 80%, and the error in their log ratios is 32% of those ratios' size, against a mark of 50%. Our rule for an empty site was changed after InP's first results had been seen. That is 7 of the 14 atoms that were planned, and the rest were left out for their cost and their little use in chips. Indium in InP wasn't among them, as its two measurements disagree (3 to 4 eV, and 6.7), but our 10.4 eV is at least 55% over both, and with 6.7 the pairs' order would just miss its mark. Our damage may be among any element and has to last only a picosecond or less, whereas a measurement is put down to one element, and sees only defects that last far longer.", "crystal_in_r²SCAN": {"name": "GaN (wurtzite structure)", "axes_in_which_directions_are_indexed_Å": {"a": [3.188, 0.0, 0.0], "b": [-1.594, 2.761, 0.0], "c": [0.0, 0.0, 5.192]}, "volume_per_atom_Å³": 11.42, "masses_Da": {"Ga": 69.72, "N": 14.01}, "shortest_distance_between_the_supercell's_images_Å": 14.1, "the_struck_atom's_bonds_Å": {"N": [1.95, 1.95, 1.95, 1.96]}, "the_struck_atom's_Bader_charge": 1.6, "mean_Bader_charges": {"Ga": 1.6, "N": -1.6}}, "direction": {"name": "about 3° off [1 0 −1 0], 59° from pointing at a bonded neighbour", "unit_vector": [0.888, 0.459, -0.024], "atoms_near_its_line": [{"element": "N", "ahead_Å": 0.86, "aside_Å": 1.75}, {"element": "N", "ahead_Å": 1.01, "aside_Å": 1.67}, {"element": "Ga", "ahead_Å": 2.68, "aside_Å": 1.72}, {"element": "Ga", "ahead_Å": 2.83, "aside_Å": 1.46}, {"element": "N", "ahead_Å": 3.69, "aside_Å": 0.58}]}, "threshold_displacement_energy_in_r²SCAN": {"for_any_lasting_damage": {"eV": 49.1, "between_eV": [46.9, 51.4]}, "for_a_vacancy_and_an_interstitial": {"eV": 49.1, "between_eV": [46.9, 51.4]}, "about": "Each is the middle of the two kicks that it lies between. The second needs an empty site: one that is left over when as many sites as possible are each given an atom of their own, within 0.8 of their shortest bond, or 0.65 for an atom of another element that has a nearer site. The second is usually sought up to three times the first, or 153 eV. The first also counts switched bonds and swapped atoms, if they cost over 0.5 eV. Either counts damage among any of the crystal's elements, and not only the struck one."}, "kicks_tried_in_r²SCAN": [{"kick_eV": 11.9, "outcome": "no damage: the crystal healed", "farthest_move_of_the_struck_atom_Å": 1.87, "most_kinetic_energy_of_another_atom_eV": 2.5, "fs": 198, "steps": 66, "drift_in_energy_as_percent_of_the_kick": 0.6}, {"kick_eV": 14.3, "outcome": "no damage: the crystal healed", "farthest_move_of_the_struck_atom_Å": 2.03, "most_kinetic_energy_of_another_atom_eV": 2.6, "fs": 203, "steps": 69, "drift_in_energy_as_percent_of_the_kick": 0.8}, {"kick_eV": 17.2, "outcome": "no damage: the crystal healed", "farthest_move_of_the_struck_atom_Å": 2.2, "most_kinetic_energy_of_another_atom_eV": 2.4, "fs": 200, "steps": 68, "drift_in_energy_as_percent_of_the_kick": 0.4}, {"kick_eV": 20.6, "outcome": "no damage: the crystal healed", "farthest_move_of_the_struck_atom_Å": 2.41, "most_kinetic_energy_of_another_atom_eV": 2.8, "fs": 211, "steps": 75, "drift_in_energy_as_percent_of_the_kick": 0.4}, {"kick_eV": 24.8, "outcome": "no damage: the crystal healed", "farthest_move_of_the_struck_atom_Å": 2.7, "most_kinetic_energy_of_another_atom_eV": 3.5, "fs": 223, "steps": 84, "drift_in_energy_as_percent_of_the_kick": 0.3}, {"kick_eV": 29.7, "outcome": "no damage: the crystal healed", "farthest_move_of_the_struck_atom_Å": 3.06, "most_kinetic_energy_of_another_atom_eV": 4.2, "fs": 234, "steps": 94, "drift_in_energy_as_percent_of_the_kick": 0.1}, {"kick_eV": 35.7, "outcome": "no damage: the crystal healed", "farthest_move_of_the_struck_atom_Å": 3.65, "most_kinetic_energy_of_another_atom_eV": 4.9, "fs": 290, "steps": 119, "drift_in_energy_as_percent_of_the_kick": 0.4}, {"kick_eV": 42.8, "outcome": "no damage: the crystal healed, after 2 Ga atoms had changed places", "farthest_move_of_the_struck_atom_Å": 5.11, "most_kinetic_energy_of_another_atom_eV": 5.5, "fs": 624, "steps": 219, "drift_in_energy_as_percent_of_the_kick": -0.2}, {"kick_eV": 46.9, "outcome": "no damage: the crystal healed", "farthest_move_of_the_struck_atom_Å": 4.77, "most_kinetic_energy_of_another_atom_eV": 6.4, "fs": 841, "steps": 273, "drift_in_energy_as_percent_of_the_kick": -0.8}, {"kick_eV": 51.4, "outcome": "damage (empty sites: 1 Ga; atoms between sites or sharing one: 1 Ga and 2 N)", "farthest_move_of_the_struck_atom_Å": 4.82, "most_kinetic_energy_of_another_atom_eV": 7.6, "stored_energy_eV": 16.42, "fs": 820, "steps": 270, "drift_in_energy_as_percent_of_the_kick": -0.6}], "course_of_the_weakest_damaging_kick_in_r²SCAN": {"kick_eV": 51.4, "columns": ["fs", "the struck atom's distance from its site, Å", "its kinetic energy, eV", "the cell's potential energy, eV"], "rows": [[5.66, 0.67, 48.63, 2.69], [7.57, 0.89, 47.14, 4.03], [11.47, 1.33, 43.67, 7.05], [17.59, 1.96, 34.21, 15.09], [25.78, 2.63, 15.62, 21.27], [38.61, 3.35, 10.19, 21.57], [57.77, 4.18, 3.83, 33.16], [87.71, 4.63, 0.19, 37.09], [129.51, 4.73, 0.39, 38.56], [195.94, 4.73, 0.81, 29.29], [291.35, 4.77, 0.36, 29.05], [434.03, 4.57, 0.19, 26.75], [651.57, 3.84, 0.13, 22.64]], "highest_potential_energy": {"eV": 39.05, "as_percent_of_the_kick": 76, "fs": 104.9, "the_struck_atom's_distance_from_its_site_Å": 4.69}, "most_kinetic_energy_of_another_atom": {"element": "N", "eV": 7.62, "fs": 29.4}, "closest_approaches_Å": {"Ga–Ga": 1.73, "Ga–N": 1.44, "N–N": 1.3}, "error_of_the_PAW_files_for_two_free_atoms_that_close_as_percent_of_the_kick": {"Ga–Ga": 0.7, "Ga–N": 0.4, "N–N": 0.1}}, "what_it_leaves_in_r²SCAN": {"kick_eV": 51.4, "the_struck_atom_ends": "between sites, 4.0 Å from its start", "empty_sites": [{"element": "Ga", "from_the_struck_atom's_site_Å": 0.0}], "atoms_out_of_place": 3, "those_atoms": [{"atom": "the struck Ga (number 0)", "moved_Å": 4.04, "nearest_site": "N", "from_that_site_Å": 1.39, "from_the_nearest_empty_site_or_its_periodic_image_Å": 4.04, "neighbours_Å": [["N", 1.97], ["N", 2.27], ["N", 2.3], ["Ga", 2.32], ["Ga", 2.38], ["Ga", 2.45], ["Ga", 2.48]]}, {"atom": "another N (number 19)", "moved_Å": 2.45, "nearest_site": "N", "from_that_site_Å": 0.97, "from_the_nearest_empty_site_or_its_periodic_image_Å": 5.84, "shares_that_site_with_number": 142, "neighbours_Å": [["N", 1.48], ["Ga", 1.88], ["Ga", 1.9], ["Ga", 1.9]]}, {"atom": "another N (number 142)", "moved_Å": 0.58, "nearest_site": "N", "from_that_site_Å": 0.58, "from_the_nearest_empty_site_or_its_periodic_image_Å": 6.53, "shares_that_site_with_number": 19, "neighbours_Å": [["N", 1.48], ["Ga", 1.89], ["Ga", 1.89], ["Ga", 2.11]]}], "atoms_that_took_a_like_atom's_site": 0, "stored_energy_eV": 16.42, "stored_as_percent_of_the_kick": 32}, "energies_by_method": {"about": "Single points in VASP, without spin, on the r²SCAN structures from the kick of 51.4 eV, each less the perfect cell's energy in the same method. They show how far the methods agree on the energies behind the threshold, and aren't thresholds themselves.", "potential_energy_of_its_highest_frame": {"r²SCAN": {"eV": 39.05}, "PBEsol": {"eV": 36.23, "percent_over_r²SCAN": -7.2}, "RPBE": {"eV": 37.76, "percent_over_r²SCAN": -3.3}, "HSE06": {"eV": 39.21, "percent_over_r²SCAN": 0.4}, "with_other_settings": {"r²SCAN on four k-points": {"eV": 39.25, "percent_over_r²SCAN": 0.5}}, "the_methods_agree_on_its_sign": true}, "energy_stored_in_the_relaxed_damage": {"r²SCAN": {"eV": 16.42}, "PBEsol": {"eV": 15.26, "percent_over_r²SCAN": -7.1}, "RPBE": {"eV": 16.0, "percent_over_r²SCAN": -2.6}, "HSE06": {"eV": 16.48, "percent_over_r²SCAN": 0.4}, "with_other_settings": {"r²SCAN on four k-points": {"eV": 16.5, "percent_over_r²SCAN": 0.5}}, "the_methods_agree_on_its_sign": true}, "spin": "In r²SCAN, a start from parallel moments on the atoms around the damage finds no lower state with spin."}, "projectiles_from_r²SCAN's_threshold_for_any_damage": {"about": "The least energy with which each could hand a free atom of this element 49.1 eV, in one head-on collision. These aren't a real ion's thresholds: it loses energy on its way in and pushes on several atoms at once, but in a compound can hand on more by way of another element's atom.", "ions_eV": {"H": 874.0, "He": 239.0, "B": 106.0, "F": 72.9, "Ar": 53.0, "As": 49.2, "Xe": 54.2}, "electron_keV": 851.0}, "structures": {"about": "Lengths are in Å, positions are Cartesian, and atoms are counted from 0.", "primitive_cell": {"symbols": ["Ga", "Ga", "N", "N"], "cell": [[3.1878, 0.0, 0.0], [-1.5939, 2.7608, 0.0], [0.0, 0.0, 5.1916]], "positions": [[0.0, 1.8405, 0.0001], [1.5939, 0.9203, 2.5959], [0.0, 1.8405, 1.956], [1.5939, 0.9203, 4.5518]]}, "struck_atom_of_the_primitive_cell": 0, "supercell_in_primitive_vectors": [[3, 3, -2], [-3, -3, -2], [1, 5, 0]], "struck_atom_of_the_supercell": {"number": 0, "starts_at": [-3.187, -3.683, -10.383]}, "supercell_after_the_kick_of_51.4_eV": {"symbols": ["Ga", "Ga", "N", "N", "Ga", "Ga", "N", "N", "Ga", "Ga", "N", "N", "Ga", "Ga", "N", "N", "Ga", "Ga", "N", "N", "Ga", "Ga", "N", "N", "Ga", "Ga", "N", "N", "Ga", "Ga", "N", "N", "Ga", "Ga", "N", "N", "Ga", "Ga", "N", "N", "Ga", "Ga", "N", "N", "Ga", "Ga", "N", "N", "Ga", "Ga", "N", "N", "Ga", "Ga", "N", "N", "Ga", "Ga", "N", "N", "Ga", "Ga", "N", "N", "Ga", "Ga", "N", "N", "Ga", "Ga", "N", "N", "Ga", "Ga", "N", "N", "Ga", "Ga", "N", "N", "Ga", "Ga", "N", "N", "Ga", "Ga", "N", "N", "Ga", "Ga", "N", "N", "Ga", "Ga", "N", "N", "Ga", "Ga", "N", "N", "Ga", "Ga", "N", "N", "Ga", "Ga", "N", "N", "Ga", "Ga", "N", "N", "Ga", "Ga", "N", "N", "Ga", "Ga", "N", "N", "Ga", "Ga", "N", "N", "Ga", "Ga", "N", "N", "Ga", "Ga", "N", "N", "Ga", "Ga", "N", "N", "Ga", "Ga", "N", "N", "Ga", "Ga", "N", "N", "Ga", "Ga", "N", "N", "Ga", "Ga", "N", "N", "Ga", "Ga", "N", "N", "Ga", "Ga", "N", "N", "Ga", "Ga", "N", "N", "Ga", "Ga", "N", "N", "Ga", "Ga", "N", "N", "Ga", "Ga", "N", "N", "Ga", "Ga", "N", "N", "Ga", "Ga", "N", "N", "Ga", "Ga", "N", "N", "Ga", "Ga", "N", "N"], "cell": [[4.7818, 8.2823, -10.3832], [-4.7818, -8.2823, -10.3832], [-4.7818, 13.8038, 0.0]], "positions": [[0.26, -1.71, -9.66], [-1.66, -4.59, -7.81], [-3.19, -3.69, -8.27], [-1.56, -4.61, -5.81], [-4.81, -0.95, -10.39], [-3.22, -1.91, -7.81], [-4.78, -0.92, -8.43], [-3.17, -1.81, -5.82], [-6.38, 1.84, -10.38], [-4.77, 0.91, -7.79], [-6.37, 1.82, -8.43], [-4.75, 0.9, -5.85], [-7.97, 4.61, -10.38], [-6.35, 3.67, -7.82], [-7.96, 4.6, -8.42], [-6.32, 3.64, -5.89], [-1.64, -0.9, -15.66], [-0.14, -1.89, -13.3], [-1.69, -0.89, -13.7], [1.16, -0.62, -12.81], [-1.92, -0.77, -10.39], [-0.08, -1.86, -7.38], [-1.52, -0.94, -8.42], [-0.02, -1.85, -5.56], [-1.66, -0.89, -5.09], [0.01, -1.83, -2.57], [-1.6, -0.91, -3.17], [0.01, -1.84, -0.62], [-3.2, 1.84, -15.58], [-1.6, 0.93, -13.01], [-3.2, 1.84, -13.62], [-1.55, 0.98, -11.04], [-3.21, 1.87, -10.4], [-1.58, 0.94, -7.77], [-3.17, 1.82, -8.45], [-1.58, 0.91, -5.83], [-3.18, 1.84, -5.19], [-1.56, 0.94, -2.55], [-3.16, 1.83, -3.23], [-1.59, 0.89, -0.62], [-4.78, 4.6, -10.39], [-3.18, 3.67, -7.8], [-4.76, 4.6, -8.44], [-3.16, 3.66, -5.85], [-4.75, 4.59, -5.23], [-3.1, 3.68, -2.58], [-4.68, 4.59, -3.28], [-3.18, 3.68, -0.64], [-6.42, 7.36, -10.39], [-4.79, 6.44, -7.8], [-6.36, 7.36, -8.42], [-4.79, 6.44, -5.84], [-0.02, 1.87, -15.61], [1.51, 1.25, -12.92], [-0.08, 1.95, -13.65], [1.64, 1.17, -10.94], [-0.01, 1.93, -10.33], [1.58, 0.92, -7.79], [-0.01, 1.86, -8.4], [1.59, 0.91, -5.84], [0.01, 1.85, -5.18], [1.59, 0.93, -2.58], [0.02, 1.84, -3.25], [1.58, 0.9, -0.63], [0.01, 1.9, 0.0], [1.59, 0.93, 2.58], [0.0, 1.83, 1.96], [1.58, 0.92, 4.55], [-1.61, 4.61, -15.59], [-0.04, 3.77, -13.0], [-1.64, 4.64, -13.63], [-0.01, 3.73, -11.03], [-1.6, 4.62, -10.39], [0.0, 3.71, -7.77], [-1.59, 4.61, -8.43], [0.0, 3.68, -5.83], [-1.59, 4.6, -5.19], [0.02, 3.69, -2.53], [-1.56, 4.61, -3.26], [-0.11, 3.61, -0.69], [-3.2, 7.36, -15.57], [-1.61, 6.46, -12.98], [-3.21, 7.37, -13.61], [-1.59, 6.46, -11.03], [-3.18, 7.32, -10.39], [-1.6, 6.45, -7.79], [-3.2, 7.39, -8.43], [-1.61, 6.44, -5.84], [-3.2, 7.35, -5.19], [-1.61, 6.44, -2.6], [-3.21, 7.36, -3.24], [-1.62, 6.44, -0.65], [-4.78, 10.11, -15.6], [-3.17, 9.21, -13.0], [-4.81, 10.08, -13.61], [-3.13, 9.2, -11.03], [-4.82, 9.77, -10.39], [-3.16, 9.21, -7.77], [-4.76, 10.21, -8.41], [-3.19, 9.21, -5.83], [-4.78, 10.06, -5.1], [-3.18, 9.19, -2.56], [-4.77, 10.11, -3.18], [-3.19, 9.2, -0.62], [1.59, 4.6, -15.63], [3.19, 3.7, -12.96], [1.6, 4.6, -13.64], [3.2, 3.73, -11.01], [1.59, 4.62, -10.37], [3.19, 3.69, -7.77], [1.6, 4.6, -8.43], [3.18, 3.68, -5.83], [1.58, 4.61, -5.18], [3.13, 3.66, -2.56], [1.59, 4.61, -3.25], [3.23, 3.59, -0.69], [0.0, 7.35, -15.58], [1.6, 6.42, -12.96], [0.02, 7.31, -13.62], [1.59, 6.44, -11.01], [0.01, 7.37, -10.38], [1.58, 6.44, -7.8], [-0.01, 7.37, -8.43], [1.56, 6.44, -5.85], [-0.03, 7.36, -5.19], [1.53, 6.43, -2.58], [-0.04, 7.37, -3.26], [1.54, 6.55, -0.71], [-1.57, 10.09, -15.61], [0.07, 9.13, -12.98], [-1.51, 9.97, -13.66], [0.03, 9.2, -11.02], [-1.55, 10.11, -10.38], [0.02, 9.21, -7.78], [-1.59, 10.13, -8.44], [-0.01, 9.21, -5.84], [-1.59, 10.12, -5.18], [-0.01, 9.19, -2.58], [-1.6, 10.12, -3.23], [-0.01, 9.22, -0.63], [-3.14, 12.86, -15.71], [-1.36, 11.78, -13.11], [-2.96, 12.42, -13.89], [-1.46, 11.92, -11.13], [-2.89, 13.11, -11.06], [-1.61, 11.96, -7.78], [-3.31, 12.82, -8.3], [-1.61, 11.96, -5.83], [-3.15, 12.91, -5.12], [-1.59, 11.96, -2.58], [-3.18, 12.88, -3.19], [-1.6, 11.96, -0.62], [3.19, 7.36, -10.38], [4.77, 6.44, -7.81], [3.18, 7.36, -8.42], [4.76, 6.44, -5.85], [1.63, 10.13, -10.39], [3.2, 9.21, -7.81], [1.59, 10.13, -8.43], [3.17, 9.22, -5.85], [0.07, 12.89, -10.37], [1.6, 11.96, -7.79], [-0.03, 12.88, -8.42], [1.57, 11.96, -5.83], [-0.01, 12.88, -5.18], [1.58, 11.97, -2.61], [-0.01, 12.88, -3.23], [1.6, 11.98, -0.65], [-1.6, 15.64, -15.58], [-0.01, 14.7, -12.98], [-1.6, 15.64, -13.62], [-0.01, 14.73, -11.02], [-1.51, 15.74, -10.32], [0.01, 14.72, -7.77], [-1.59, 15.64, -8.38], [-0.01, 14.72, -5.82], [-1.61, 15.65, -5.19], [-0.02, 14.73, -2.59], [-1.61, 15.63, -3.25], [0.01, 14.71, -0.64], [3.26, 12.86, -10.39], [4.81, 11.98, -7.84], [3.17, 12.89, -8.42], [4.75, 11.97, -5.83], [1.6, 15.64, -10.38], [3.19, 14.72, -7.79], [1.59, 15.64, -8.42], [3.18, 14.74, -5.83], [0.02, 18.43, -10.38], [1.59, 17.48, -7.79], [0.0, 18.4, -8.42], [1.59, 17.48, -5.83]]}}, "run_times": ["r²SCAN relaxation of the crystal's own cell in VASP (4 atoms): 282 s on 16 vCPUs (AMD EPYC).", "r²SCAN relaxation in VASP (192 atoms): 1,568 s on 32 vCPUs (AMD EPYC).", "a leg of a r²SCAN trajectory in VASP, 27 runs (192 atoms): 973 to 7,438 s each on 32 vCPUs (AMD EPYC, Intel Xeon).", "r²SCAN relaxation after a trajectory, in VASP (192 atoms): 1,444 s on 32 vCPUs (AMD EPYC).", "single points in VASP (r²SCAN, PBEsol, RPBE), 3 runs (192 atoms): 431 to 537 s each on 32 vCPUs (Intel Xeon).", "single point in VASP (r²SCAN), 4 runs (192 atoms): 980 to 2,853 s each on 32 vCPUs (AMD EPYC, Intel Xeon).", "single points in VASP (r²SCAN, HSE06), 3 runs (192 atoms): 4,206 to 8,556 s each on 32 vCPUs (AMD EPYC).", "r²SCAN single point in VASP, with Bader's charges by critic2 (192 atoms): 369 s on 32 vCPUs (AMD EPYC)."]}